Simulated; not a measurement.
{"material": "amorphous Zr₀.₉Hf₀.₁O₂ on Si", "family": "amorphous insulators on silicon, germanium and other cubic channels", "design": {"channel": "Si", "host": "Zr", "guest": "Hf", "share": 0.1, "nitrogen": 0}, "what": "one cell of amorphous Zr₀.₉Hf₀.₁O₂", "formula": "Hf3Zr30O66", "method": "Quenched from the melt with the learned potential PET-MAD, which also gave the vibrations, and relaxed with its cell in r²SCAN (our DFT code). The gap with vibrations is from one snapshot, so its difference from the gap at rest is noisy. A gap is at Γ. It passes over one filled level for every 20 anions, and up to as many empty ones that are spread over fewer than ten atoms. The optical permittivity is from r²SCAN in VASP.", "check_against_measurements": {"summary": "This method failed its check, against internal photoemission from one group on 12 channels and photoemission from seven groups on silicon. Between channels, a change in the insulator's conduction edge over the channel's valence edge was 0.68 eV off (root mean square), where 0.5 was allowed and predicting no change gives 0.70. A change of insulator was 0.69 eV off for electrons, against 0.64, and 0.87 for holes, against 0.92. Without silica, both were about twice as far off as predicting no change. Against internal photoemission, the conduction edges of insulators other than silica lay 0.5 eV too low on silicon, on average, and 0.5 eV too high on germanium. Barriers for holes were 0.7 eV too high on average, and Al₂O₃'s and HfO₂'s on silicon 0.9 to 2.3 eV too high. Nine of the alloy channels weren't compared, SiGe among them. The channel's gap, which the barrier for electrons subtracts, is unchecked, as are the density, the permittivity and the bonds.", "properties": {}}, "caveats": ["By our own rule, a cell is partly crystallised if its cations' strongest Bragg peak is over half a perfect crystal's. Glassy ones have 0.15 to 0.4 of it, and some lie between.", "The hybrid's gaps of these glasses can miss those of real films by about 2 eV either way. Silica's is 9.9 eV against a measured 8.9 (Afanas'ev and Stesmans, 2000)."], "quench_ps": 13.8, "partly_crystallised": false, "density_g_cm3": 5.752, "optical_permittivity_zz": 4.521, "gap_ev": {"r2scan": 4.238, "hse06": 5.326, "dielectric_dependent_pbe0": 5.816, "dielectric_dependent_pbe0_with_vibrations": 5.634}, "cations": {"Hf": {"anions_around": 7.0, "median_bond_angstrom": 2.123}, "Zr": {"anions_around": 6.633, "median_bond_angstrom": 2.13}}, "largest_force_left_ev_angstrom": 0.032, "structure_from_learned_potential": {"lattice_angstrom": [[10.749, 0.0, 0.0], [0.0, 10.749, 0.0], [0.0, 0.0, 10.749]], "sites_fractional": [["Hf", 0.9738, 0.8741, 0.0662], ["Zr", 0.5171, 0.4067, 0.2929], ["Hf", 0.7885, 0.1064, 0.9598], ["Zr", 0.3307, 0.6249, 0.4053], ["Zr", 0.6598, 0.5235, 0.6785], ["O", 0.6768, 0.757, 0.8982], ["O", 0.5548, 0.7559, 0.1177], ["Zr", 0.0614, 0.6065, 0.9792], ["O", 0.4166, 0.7693, 0.9248], ["O", 0.7005, 0.2398, 0.8513], ["O", 0.491, 0.9689, 0.2923], ["O", 0.783, 0.1454, 0.5684], ["O", 0.1098, 0.6323, 0.7737], ["Zr", 0.153, 0.2955, 0.8893], ["O", 0.2083, 0.1399, 0.796], ["O", 0.6733, 0.4784, 0.873], ["O", 0.2772, 0.0694, 0.2339], ["O", 0.4868, 0.2351, 0.0153], ["Zr", 0.3563, 0.6655, 0.0763], ["O", 0.1667, 0.5535, 0.3324], ["O", 0.0257, 0.4454, 0.1456], ["O", 0.1135, 0.9911, 0.976], ["Zr", 0.6591, 0.8731, 0.2351], ["O", 0.829, 0.6462, 0.6986], ["Zr", 0.0115, 0.4975, 0.6738], ["O", 0.8007, 0.2765, 0.0702], ["Zr", 0.6295, 0.1548, 0.6894], ["Zr", 0.0965, 0.1135, 0.2024], ["O", 0.0843, 0.916, 0.2287], ["O", 0.3118, 0.3825, 0.8478], ["O", 0.9128, 0.0703, 0.1183], ["O", 0.0103, 0.6429, 0.5451], ["O", 0.1977, 0.7522, 0.9907], ["O", 0.5249, 0.0287, 0.5874], ["O", 0.142, 0.2688, 0.3173], ["Zr", 0.3361, 0.4165, 0.6433], ["Zr", 0.8968, 0.9991, 0.4973], ["O", 0.6799, 0.0013, 0.8226], ["O", 0.7442, 0.5165, 0.5016], ["O", 0.2285, 0.5224, 0.0443], ["Zr", 0.1186, 0.2384, 0.5015], ["O", 0.9342, 0.8342, 0.4168], ["O", 0.3008, 0.251, 0.5511], ["O", 0.9681, 0.1207, 0.3614], ["Zr", 0.8176, 0.8154, 0.785], ["Zr", 0.1404, 0.7559, 0.6361], ["Zr", 0.8364, 0.377, 0.9077], ["O", 0.4869, 0.5279, 0.006], ["Zr", 0.8223, 0.693, 0.4983], ["O", 0.9472, 0.7486, 0.9156], ["O", 0.4845, 0.487, 0.7282], ["Zr", 0.4539, 0.1308, 0.1682], ["O", 0.4206, 0.7886, 0.4538], ["O", 0.295, 0.7567, 0.2385], ["O", 0.4069, 0.9858, 0.042], ["O", 0.4611, 0.2257, 0.7359], ["O", 0.5989, 0.2262, 0.2669], ["Zr", 0.8588, 0.4769, 0.2145], ["Zr", 0.8075, 0.331, 0.5201], ["O", 0.0296, 0.1053, 0.6035], ["O", 0.6566, 0.0349, 0.0875], ["O", 0.3756, 0.3039, 0.2273], ["O", 0.6394, 0.3325, 0.6087], ["O", 0.6599, 0.5067, 0.1998], ["O", 0.1616, 0.2488, 0.0703], ["Zr", 0.783, 0.159, 0.2439], ["Zr", 0.6537, 0.6112, 0.0288], ["Zr", 0.0597, 0.7245, 0.3187], ["O", 0.8945, 0.9646, 0.8943], ["O", 0.2688, 0.0175, 0.4998], ["O", 0.8379, 0.5377, 0.0276], ["O", 0.0204, 0.7002, 0.1385], ["O", 0.9904, 0.3781, 0.5112], ["O", 0.0183, 0.4408, 0.8794], ["O", 0.207, 0.9097, 0.738], ["O", 0.6725, 0.7668, 0.3898], ["O", 0.8459, 0.4053, 0.708], ["O", 0.2632, 0.5846, 0.5847], ["Zr", 0.5753, 0.8491, 0.5346], ["Zr", 0.3446, 0.0771, 0.6605], ["Hf", 0.3118, 0.9184, 0.3453], ["Zr", 0.4973, 0.3648, 0.8925], ["O", 0.8049, 0.8289, 0.1335], ["O", 0.4419, 0.4669, 0.4579], ["O", 0.3904, 0.5391, 0.2357], ["O", 0.7646, 0.8763, 0.5939], ["O", 0.1448, 0.364, 0.6807], ["O", 0.8163, 0.3262, 0.3282], ["Zr", 0.5509, 0.9058, 0.9378], ["Zr", 0.2088, 0.4129, 0.203], ["O", 0.7496, 0.0092, 0.3487], ["Zr", 0.2779, 0.9098, 0.9209], ["O", 0.5989, 0.6986, 0.6319], ["Zr", 0.0447, 0.0323, 0.7865], ["O", 0.4289, 0.9711, 0.8036], ["O", 0.9571, 0.1985, 0.8676], ["O", 0.1901, 0.7839, 0.45], ["O", 0.9828, 0.8795, 0.6742], ["O", 0.8954, 0.6133, 0.3312]]}, "structure_after_r2scan": {"lattice_angstrom": [[11.066, 0.134, 0.083], [0.134, 10.616, 0.005], [0.083, 0.005, 10.639]], "sites_fractional": [["Hf", 0.9655, 0.8749, 0.0649], ["Zr", 0.5147, 0.4052, 0.2936], ["Hf", 0.7711, 0.0951, 0.9672], ["Zr", 0.3319, 0.6321, 0.4001], ["Zr", 0.6646, 0.5236, 0.6852], ["O", 0.6781, 0.7485, 0.8962], ["O", 0.5556, 0.7587, 0.1126], ["Zr", 0.0716, 0.6166, 0.9666], ["O", 0.4123, 0.766, 0.9257], ["O", 0.7293, 0.2258, 0.8394], ["O", 0.4875, 0.9719, 0.2913], ["O", 0.7855, 0.1445, 0.5643], ["O", 0.1097, 0.6334, 0.7689], ["Zr", 0.1542, 0.2958, 0.888], ["O", 0.2138, 0.1372, 0.7913], ["O", 0.6725, 0.4655, 0.8773], ["O", 0.2699, 0.0628, 0.2296], ["O", 0.4997, 0.2369, 0.0165], ["Zr", 0.353, 0.6609, 0.0786], ["O", 0.1726, 0.5559, 0.3305], ["O", 0.0149, 0.416, 0.1709], ["O", 0.1082, 0.9896, 0.9761], ["Zr", 0.6564, 0.8726, 0.2325], ["O", 0.8347, 0.6488, 0.6964], ["Zr", 0.0082, 0.5011, 0.672], ["O", 0.7911, 0.2671, 0.0686], ["Zr", 0.6381, 0.1528, 0.6881], ["Zr", 0.0911, 0.1068, 0.2003], ["O", 0.0732, 0.9133, 0.2231], ["O", 0.3128, 0.3853, 0.8452], ["O", 0.9023, 0.0653, 0.1144], ["O", 0.0129, 0.645, 0.5395], ["O", 0.2011, 0.7508, 0.9875], ["O", 0.5318, 0.0339, 0.5827], ["O", 0.1453, 0.2535, 0.3301], ["Zr", 0.3396, 0.4334, 0.6433], ["Zr", 0.8982, 0.0006, 0.4957], ["O", 0.6714, 0.9908, 0.8237], ["O", 0.7505, 0.518, 0.5067], ["O", 0.2216, 0.5187, 0.0551], ["Zr", 0.135, 0.2396, 0.5173], ["O", 0.9314, 0.8352, 0.4117], ["O", 0.3145, 0.2614, 0.5608], ["O", 0.9526, 0.1177, 0.349], ["Zr", 0.8134, 0.8202, 0.7839], ["Zr", 0.1374, 0.7604, 0.6303], ["Zr", 0.8447, 0.3689, 0.9097], ["O", 0.4846, 0.5286, 0.0066], ["Zr", 0.8233, 0.6956, 0.498], ["O", 0.9457, 0.7518, 0.9121], ["O", 0.489, 0.4907, 0.7267], ["Zr", 0.4497, 0.1319, 0.1666], ["O", 0.4209, 0.7921, 0.4609], ["O", 0.301, 0.7654, 0.2371], ["O", 0.4031, 0.9935, 0.0325], ["O", 0.4751, 0.2208, 0.7461], ["O", 0.5931, 0.2244, 0.2654], ["Zr", 0.8531, 0.4774, 0.2186], ["Zr", 0.8168, 0.3316, 0.5251], ["O", 0.0298, 0.1093, 0.5988], ["O", 0.6424, 0.0252, 0.0862], ["O", 0.3712, 0.3066, 0.2286], ["O", 0.6495, 0.3346, 0.6156], ["O", 0.6562, 0.5038, 0.2027], ["O", 0.1634, 0.2448, 0.0706], ["Zr", 0.7796, 0.1595, 0.2487], ["Zr", 0.6513, 0.6032, 0.0294], ["Zr", 0.0579, 0.7243, 0.3171], ["O", 0.8908, 0.9731, 0.8861], ["O", 0.2693, 0.0334, 0.5052], ["O", 0.8325, 0.5305, 0.0314], ["O", 0.0197, 0.6962, 0.1344], ["O", 0.9935, 0.3756, 0.5144], ["O", 0.0204, 0.4458, 0.8836], ["O", 0.1956, 0.9011, 0.7435], ["O", 0.6717, 0.7641, 0.3901], ["O", 0.8506, 0.408, 0.7131], ["O", 0.2666, 0.6007, 0.5847], ["Zr", 0.5758, 0.8483, 0.5352], ["Zr", 0.3602, 0.087, 0.6614], ["Hf", 0.316, 0.925, 0.3513], ["Zr", 0.4905, 0.3696, 0.8929], ["O", 0.8008, 0.8283, 0.1294], ["O", 0.4383, 0.4701, 0.4606], ["O", 0.4036, 0.5498, 0.2374], ["O", 0.7641, 0.8782, 0.5916], ["O", 0.1501, 0.3741, 0.6777], ["O", 0.8043, 0.3281, 0.334], ["Zr", 0.5437, 0.8959, 0.937], ["Zr", 0.1948, 0.4016, 0.209], ["O", 0.7414, 0.0061, 0.3466], ["Zr", 0.2761, 0.9114, 0.9183], ["O", 0.6064, 0.7016, 0.6383], ["Zr", 0.0457, 0.0343, 0.7852], ["O", 0.4236, 0.9583, 0.7929], ["O", 0.9818, 0.2088, 0.8628], ["O", 0.1881, 0.7938, 0.443], ["O", 0.9787, 0.8855, 0.6678], ["O", 0.8975, 0.6151, 0.3305]]}, "run_times": ["r²SCAN and HSE06 on the channel's crystal in our DFT code (8 atoms): 26 s on 16 vCPUs (Intel Xeon).", "melt, quench and vibrations of the glass with PET-MAD, 6 runs (99 atoms): 2,124 to 2,845 s each on 4 vCPUs (AMD EPYC).", "r²SCAN relaxation of the glass in our DFT code, 6 runs (99 atoms): 138 to 307 s each on 16 vCPUs (AMD EPYC).", "levels of the glass in our DFT code, once with HSE06 and twice with dielectric-dependent PBE0, 6 runs (99 atoms): 221 to 571 s each on 16 vCPUs (AMD EPYC, Intel Xeon).", "melt and quench of the insulator on the channel with PET-MAD, 10 runs (215 atoms): 540 to 1,748 s each on 16 vCPUs (AMD EPYC, Intel Xeon).", "r²SCAN relaxation of the stack in our DFT code, 10 runs (215 atoms): 128 to 600 s each on 16 vCPUs (AMD EPYC, Intel Xeon)."]}